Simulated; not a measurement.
{"formula": "K4ScNp3O12", "space_group": "C2/m", "property": "orbital make-up of the electronic states", "method": {"name": "r²SCAN+U (U = 1 eV on Np), with Löwdin's projections of the states", "program": "dft", "known_error": "We haven't tested it with a U on an f shell, and without a U another choice of orbitals often changes a share by 10 to 60% of itself, and typically moves a centre by 0.1 eV, or by 0.3 for an early metal's d and 0.7 for a metal's p."}, "notes": ["The DFT code projects the states on free atoms' orbitals, made orthogonal by Löwdin's method, and our own script averages over energy, so counts and shares are approximate.", "A shell's centre is the mean energy of the middle 80% of its filled states, over all its element's atoms, and its marks are the means around their 10% and 90% points. Its count includes its share of the bonds, so a formally empty shell has one too.", "What a shell has below the lowest energy that is counted, as in the 2s bands of N, O and F, is left out, so its count can be short.", "Energies are from the valence-band top, and states are counted down to −12 eV, or −17 for K 3p. A shell may have gaps between its marks, so its centre is a mean and needn't be a level. Weight in a distant band can pull a mark far out, and the centre too.", "The U lowers the filled states of the shell that it acts on and raises the empty ones, so these figures depend on its size.", "In reality the 5f states of Np are much changed by spin–orbit coupling and by correlation, which are left out, so their figures are only a rough guide.", "The shares of the highest filled and the lowest empty state are means over any states that are degenerate with them. Those within 0.3 eV can differ, since a flatter band nearby can outweigh that state.", "The rest of the states lies in shells that aren't named, such as most elements' outer s, or in no orbital, as between the atoms. Most metals' empty p shells aren't projected on, so their neighbours' counts and shares take in part of that weight.", "The d shells of Sc and Np are wide enough to take in part of the neighbours' states, so their weight in the filled states can be too high.", "The remaining notes are on the crystal's structure and ground state.", "The ground state's moments on neptunium are the spins alone, without the orbital moments that spin–orbit coupling brings. The real moments on neptunium, and their order, may be quite different, or they may vanish.", "With spin–orbit coupling a gap in r²SCAN+U is usually too narrow, so it needn't be nearer the real one than the gap without.", "r²SCAN+U can choose the wrong magnetic order, or give one to a crystal that really has none.", "With a U, an order of the f orbitals can distort a crystal far more than it really does."], "caution": "The crystal's structure or ground state is in some doubt; see the notes after the results.", "values": {"filled_shells": {"K 3p": {"electrons_per_atom": 6.0, "centre_eV": -12.55, "lower_mark_eV": -12.6, "upper_mark_eV": -12.5}, "Sc 3d": {"electrons_per_atom": 1.1, "centre_eV": -3.1, "lower_mark_eV": -4.3, "upper_mark_eV": -1.7}, "Np 6d": {"electrons_per_atom": 1.6, "centre_eV": -3.94, "lower_mark_eV": -4.9, "upper_mark_eV": -2.7}, "Np 5f": {"electrons_per_atom": 3.6, "centre_eV": -2.12, "lower_mark_eV": -3.6, "upper_mark_eV": -0.5}, "O 2p": {"electrons_per_atom": 4.7, "centre_eV": -2.85, "lower_mark_eV": -4.4, "upper_mark_eV": -1.4}}, "shares_within_0.3_eV_of_the_valence_band_top_percent": {"Np 5f": 77, "O 2p": 20, "Np 6d": 1, "the rest": 2}, "shares_within_0.3_eV_of_the_conduction_band_bottom_percent": {"Np 5f": 88, "O 2p": 8, "Np 6d": 1, "Sc 3d": 1, "the rest": 2}, "shares_of_the_highest_filled_state_percent": {"Np 5f": 73, "O 2p": 23, "Np 6d": 1, "the rest": 2}, "shares_of_the_lowest_empty_state_percent": {"Np 5f": 96, "O 2p": 2, "the rest": 2}, "other_spins_edge_below_the_valence_band_top_eV": 1.09, "other_spins_edge_above_the_conduction_band_bottom_eV": 0.04, "top_and_bottom_have_opposite_spins": false}, "structure": {"cell": {"a": 11.88, "b": 8.432, "c": 8.41, "beta": 134.84}, "sites": [["K", "4e", 0.25, 0.25, 0], ["K", "4f", 0.25, 0.25, 0.5], ["Sc", "2a", 0, 0, 0], ["Np", "2b", 0, 0.5, 0], ["Np", "2c", 0, 0, 0.5], ["Np", "2d", 0, 0.5, 0.5], ["O", "4g", 0, 0.2575, 0], ["O", "4h", 0, 0.2608, 0.5], ["O", "4i", 0.0009, 0, 0.2616], ["O", "4i", 0.2569, 0, 0.2549], ["O", "4i", 0.2583, 0, 0.7637], ["O", "4i", 0.496, 0, 0.7472]], "relaxed_in": "r²SCAN+U (U = 1 eV on Np)", "starting_structure": "a calculated one from the Alexandria database"}, "ground_state": {"method": "r²SCAN+U", "program": "dft", "energy_above_hull_meV_per_atom": 20, "magnetic_order": "ferrimagnetic", "kind_of_order_is_decided_in_this_method": false}, "notes_on_the_results": {"notes": ["The highest energy at which K 3p holds most of the states is −12.43 eV, and the next band begins 6.85 eV above that.", "The remaining notes are on the crystal's structure and ground state.", "The crystal's structure is within 0.1 Å of space group I4/mmm.", "The crystal's relaxation began in space group Im-3m with 20 atoms in the primitive cell, and didn't keep that symmetry.", "The magnetic order is undecided, since the lowest states are too close to rank with confidence.", "The electrons with a U may settle in several states, and this is the lowest that a search found in this cell."]}, "run_times": {"this_property": ["r²SCAN+U single point with density of states (20 atoms, 5×5×5 k-mesh, 10×10×10 k-mesh for the density of states, spin-polarised): 5.9 min on 16 vCPUs (Intel Xeon)."]}}